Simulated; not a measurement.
{"formula": "Sc6P5S", "space_group": "C2/m", "property": "orbital make-up of the electronic states", "method": {"name": "r²SCAN, with Löwdin's projections of the states", "program": "our DFT code", "known_error": "In our tests on 61 crystals, our DFT code and VASP agreed within 0.05 eV on a centre and 1 point on a share nine times in ten, but another choice of orbitals often changes a share by 10 to 60% of itself, and typically moves a centre by 0.1 eV, or by 0.3 for an early metal's d and 0.7 for a metal's p."}, "notes": ["Our DFT code projects the states on free atoms' orbitals, made orthogonal by Löwdin's method, and our own script averages over energy, so counts and shares are approximate.", "A shell's centre is the mean energy of the middle 80% of its filled states, over all its element's atoms, and its marks are the means around their 10% and 90% points. Its count includes its share of the bonds, so a formally empty shell has one too.", "Energies are from the Fermi level, and states are counted down to −17 eV. A shell may have gaps between its marks, so its centre is a mean and needn't be a level. Weight in a distant band can pull a mark far out, and the centre too.", "Densities of states are of both spins, and are converged to about 5%, except beside narrow peaks and in dips. Those at the Fermi level are averaged over about 0.1 eV, so beside a steep edge they take in its tail.", "The rest of the states lies in shells that aren't named, such as most elements' outer s, or in no orbital, as between the atoms. Most metals' empty p shells aren't projected on, so their neighbours' counts and shares take in part of that weight.", "The d shell of Sc is wide enough to take in part of the neighbours' states, so its weight in the filled states and at the Fermi level can be too high."], "values": {"filled_shells": {"Sc 3d": {"electrons_per_atom": 1.8, "centre_eV": -3.23, "lower_mark_eV": null, "upper_mark_eV": -1.3}, "P 3p": {"electrons_per_atom": 4.1, "centre_eV": -3.1, "lower_mark_eV": -4.8, "upper_mark_eV": -1.9}, "S 3p": {"electrons_per_atom": 4.8, "centre_eV": -4.78, "lower_mark_eV": -5.5, "upper_mark_eV": -3.0}}, "states_at_the_fermi_level_per_eV_per_atom": 0.17, "mean_states_per_eV_per_atom_in_ranges_from_the_fermi_level": {"−1.5 to 0 eV": 0.11, "−0.3 to 0 eV": 0.14, "0 to 0.3 eV": 0.21, "0 to 1.5 eV": 0.45}, "shares_at_the_fermi_level_percent": {"Sc 3d": 79, "P 3p": 12, "S 3p": 2, "the rest": 6}, "states_at_the_fermi_level_per_eV_per_atom_of_its_element": {"Sc 3d": 0.27, "P 3p": 0.051, "S 3p": 0.035}}, "structure": {"cell": {"a": 6.491, "b": 11.241, "c": 6.493, "beta": 109.43}, "sites": [["Sc", "4i", 0.247, 0, 0.7527], ["Sc", "8j", 0.2473, 0.1687, 0.2478], ["P", "2a", 0, 0, 0], ["P", "4g", 0, 0.3344, 0], ["P", "4h", 0, 0.1669, 0.5], ["S", "2d", 0, 0.5, 0.5]], "relaxed_in": "r²SCAN", "starting_structure": "a calculated one from the Alexandria database"}, "ground_state": {"method": "r²SCAN", "program": "our DFT code", "energy_above_hull_meV_per_atom": 0, "magnetic_order": "none"}, "notes_on_the_results": {"notes": ["Part of Sc 3d lies far down, among the s bands, which pull its lower mark down to −8.2 eV, so that isn't given as a value.", "Within 1.5 eV of the Fermi level the density of states, per eV and atom and averaged over about 0.1 eV, is highest (0.83) at the upper end of that range. Within 1.5 eV of the Fermi level it is lowest (0.081) at −0.90 eV."]}, "run_times": {"this_property": ["Our DFT code, r²SCAN single point with density of states (12 atoms, 294 k-points, 1,584-point k-mesh for the density of states): 42 s on 16 vCPUs (AMD EPYC)."]}}